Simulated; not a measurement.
{"series": "Core levels of the products of the adsorption of AlMe3 on the Cl-ended (100) faces of Si and Ge", "what_changes": "the share of Ge", "about": "These values are gathered from the members' own records, and the series may have further members that aren't given here. A pair of members is compared in the methods that have both. The methods disagree on it if two put it in opposite orders, each by more than any stated margin, and it's otherwise too close to tell if one is within that margin. Signs are counted likewise. A percentage is null where the mean size is within the margin. Agreement between methods doesn't show that they're right.", "quantities": [{"quantity": "Al 2p3/2 binding energy from the clean face's vacuum level, in eV", "methods_and_checks": ["Plane-wave PAW DFT in VASP 6.6.1, as the difference of total energies with and without a core hole, corrected on a surface for the hole's periodic images. Each functional takes the same structure, which r²SCAN+rVV10 in our DFT code relaxed, mostly from a learned potential's proposal. Each element's binding energies are tied to one measured line, so the functionals' agreement on their size shows little, and it's their changes between members that test them. The runs have a frozen core, and on our test molecules r²SCAN's 2p shifts of Al, Si, P and S were on average 6 to 7% larger than all-electron PySCF's, by up to 0.6 eV, and some metals' were off by as large a share or more. A small shift whose initial- and final-state parts nearly cancel can be off by a larger one. A member with unlike atoms of an element gives the sort that its note names. Unless the quantity names an element, that atom can be of another element from one member to the next, as the one that binds comes first. Outside metals each face has its own zero, its vacuum level, so a change of binding energy between faces includes that of their potentials, and spectra wouldn't show it as it stands. Members can differ in their site and coverage, and their own records have the known errors."], "members": [{"member": "Si(100)-(2×1), with one Cl on each dimer atom", "note": "2p3/2 of Al in C2H6Al, bonded to 2 C, and to Cl of the surface; its sort is unchecked against measurements", "r²SCAN": 79.32, "HSE06": 79.33, "PBEsol": 79.18}, {"member": "Si₀.₅Ge₀.₅(100)-(2×1), with one Cl on each dimer atom", "note": "2p3/2 of Al in C2H6Al, bonded to 2 C, and to 2 Cl of the surface; its sort is unchecked against measurements", "r²SCAN": 78.94, "HSE06": 78.92, "PBEsol": 78.77}], "agreement": {"margin": 0.1, "all methods": {"on_each_member's_sign": {"agree": 2, "disagree": 0}, "on_each_pair's_order": {"agree": 1, "disagree": 0}}, "HSE06 against r²SCAN": {"on_each_member's_sign": {"agree": 2, "disagree": 0}, "on_each_pair's_order": {"agree": 1, "disagree": 0}, "mean_difference": -0.005, "mean_absolute_difference_as_percent_of_the_mean_size": 0.0, "mean_absolute_difference_in_changes_between_members_as_percent_of_their_mean_size": 7.9}, "PBEsol against r²SCAN": {"on_each_member's_sign": {"agree": 2, "disagree": 0}, "on_each_pair's_order": {"agree": 1, "disagree": 0}, "mean_difference": -0.155, "mean_absolute_difference_as_percent_of_the_mean_size": 0.2, "mean_absolute_difference_in_changes_between_members_as_percent_of_their_mean_size": 7.9}}}, {"quantity": "shift from free AlMe3's Al bonded to 3 C, in eV", "methods_and_checks": ["Plane-wave PAW DFT in VASP 6.6.1, as the difference of total energies with and without a core hole, corrected on a surface for the hole's periodic images. Each functional takes the same structure, which r²SCAN+rVV10 in our DFT code relaxed, mostly from a learned potential's proposal. Each element's binding energies are tied to one measured line, so the functionals' agreement on their size shows little, and it's their changes between members that test them. The runs have a frozen core, and on our test molecules r²SCAN's 2p shifts of Al, Si, P and S were on average 6 to 7% larger than all-electron PySCF's, by up to 0.6 eV, and some metals' were off by as large a share or more. A small shift whose initial- and final-state parts nearly cancel can be off by a larger one. A member with unlike atoms of an element gives the sort that its note names. Unless the quantity names an element, that atom can be of another element from one member to the next, as the one that binds comes first. Outside metals each face has its own zero, its vacuum level, so a change of binding energy between faces includes that of their potentials, and spectra wouldn't show it as it stands. Members can differ in their site and coverage, and their own records have the known errors."], "members": [{"member": "Si(100)-(2×1), with one Cl on each dimer atom", "note": "2p3/2 of Al in C2H6Al, bonded to 2 C, and to Cl of the surface; counted from free AlMe3's Al bonded to 3 C; its sort is unchecked against measurements", "r²SCAN": -0.02, "HSE06": 0.03, "PBEsol": -0.14}, {"member": "Si₀.₅Ge₀.₅(100)-(2×1), with one Cl on each dimer atom", "note": "2p3/2 of Al in C2H6Al, bonded to 2 C, and to 2 Cl of the surface; counted from free AlMe3's Al bonded to 3 C; its sort is unchecked against measurements", "r²SCAN": -0.4, "HSE06": -0.38, "PBEsol": -0.54}], "agreement": {"margin": 0.1, "all methods": {"on_each_member's_sign": {"agree": 1, "disagree": 0, "too_close_to_tell": 1}, "on_each_pair's_order": {"agree": 1, "disagree": 0}}, "HSE06 against r²SCAN": {"on_each_member's_sign": {"agree": 1, "disagree": 0, "too_close_to_tell": 1}, "on_each_pair's_order": {"agree": 1, "disagree": 0}, "mean_difference": 0.035, "mean_absolute_difference_as_percent_of_the_mean_size": 16.7, "mean_absolute_difference_in_changes_between_members_as_percent_of_their_mean_size": 7.9}, "PBEsol against r²SCAN": {"on_each_member's_sign": {"agree": 1, "disagree": 0, "too_close_to_tell": 1}, "on_each_pair's_order": {"agree": 1, "disagree": 0}, "mean_difference": -0.13, "mean_absolute_difference_as_percent_of_the_mean_size": 61.9, "mean_absolute_difference_in_changes_between_members_as_percent_of_their_mean_size": 5.3}}}, {"quantity": "C 1s binding energy from the clean face's vacuum level, in eV", "methods_and_checks": ["Plane-wave PAW DFT in VASP 6.6.1, as the difference of total energies with and without a core hole, corrected on a surface for the hole's periodic images. Each functional takes the same structure, which r²SCAN+rVV10 in our DFT code relaxed, mostly from a learned potential's proposal. Each element's binding energies are tied to one measured line, so the functionals' agreement on their size shows little, and it's their changes between members that test them. The runs have a frozen core, and on our test molecules r²SCAN's 2p shifts of Al, Si, P and S were on average 6 to 7% larger than all-electron PySCF's, by up to 0.6 eV, and some metals' were off by as large a share or more. A small shift whose initial- and final-state parts nearly cancel can be off by a larger one. A member with unlike atoms of an element gives the sort that its note names. Unless the quantity names an element, that atom can be of another element from one member to the next, as the one that binds comes first. Outside metals each face has its own zero, its vacuum level, so a change of binding energy between faces includes that of their potentials, and spectra wouldn't show it as it stands. Members can differ in their site and coverage, and their own records have the known errors."], "members": [{"member": "Si(100)-(2×1), with one Cl on each dimer atom", "note": "1s of C in CH3, bonded to 3 H, and to Si of the surface; its sort is unchecked against measurements", "r²SCAN": 289.4, "HSE06": 289.46, "PBEsol": 289.36}, {"member": "Si₀.₅Ge₀.₅(100)-(2×1), with one Cl on each dimer atom", "note": "1s of C in CH3, bonded to 3 H, and to Si of the surface; its sort is unchecked against measurements", "r²SCAN": 289.19, "HSE06": 289.23, "PBEsol": 289.16}], "agreement": {"margin": 0.1, "all methods": {"on_each_member's_sign": {"agree": 2, "disagree": 0}, "on_each_pair's_order": {"agree": 1, "disagree": 0}}, "HSE06 against r²SCAN": {"on_each_member's_sign": {"agree": 2, "disagree": 0}, "on_each_pair's_order": {"agree": 1, "disagree": 0}, "mean_difference": 0.05, "mean_absolute_difference_as_percent_of_the_mean_size": 0.0, "mean_absolute_difference_in_changes_between_members_as_percent_of_their_mean_size": 9.5}, "PBEsol against r²SCAN": {"on_each_member's_sign": {"agree": 2, "disagree": 0}, "on_each_pair's_order": {"agree": 1, "disagree": 0}, "mean_difference": -0.035, "mean_absolute_difference_as_percent_of_the_mean_size": 0.0, "mean_absolute_difference_in_changes_between_members_as_percent_of_their_mean_size": 4.8}}}, {"quantity": "shift from free AlMe3's C bonded to 3 H and Al, in eV", "methods_and_checks": ["Plane-wave PAW DFT in VASP 6.6.1, as the difference of total energies with and without a core hole, corrected on a surface for the hole's periodic images. Each functional takes the same structure, which r²SCAN+rVV10 in our DFT code relaxed, mostly from a learned potential's proposal. Each element's binding energies are tied to one measured line, so the functionals' agreement on their size shows little, and it's their changes between members that test them. The runs have a frozen core, and on our test molecules r²SCAN's 2p shifts of Al, Si, P and S were on average 6 to 7% larger than all-electron PySCF's, by up to 0.6 eV, and some metals' were off by as large a share or more. A small shift whose initial- and final-state parts nearly cancel can be off by a larger one. A member with unlike atoms of an element gives the sort that its note names. Unless the quantity names an element, that atom can be of another element from one member to the next, as the one that binds comes first. Outside metals each face has its own zero, its vacuum level, so a change of binding energy between faces includes that of their potentials, and spectra wouldn't show it as it stands. Members can differ in their site and coverage, and their own records have the known errors."], "members": [{"member": "Si(100)-(2×1), with one Cl on each dimer atom", "note": "1s of C in CH3, bonded to 3 H, and to Si of the surface; counted from free AlMe3's C bonded to 3 H and Al; its sort is unchecked against measurements", "r²SCAN": -0.05, "HSE06": -0.02, "PBEsol": -0.18}, {"member": "Si₀.₅Ge₀.₅(100)-(2×1), with one Cl on each dimer atom", "note": "1s of C in CH3, bonded to 3 H, and to Si of the surface; counted from free AlMe3's C bonded to 3 H and Al; its sort is unchecked against measurements", "r²SCAN": -0.27, "HSE06": -0.25, "PBEsol": -0.38}], "agreement": {"margin": 0.1, "all methods": {"on_each_member's_sign": {"agree": 1, "disagree": 0, "too_close_to_tell": 1}, "on_each_pair's_order": {"agree": 1, "disagree": 0}}, "HSE06 against r²SCAN": {"on_each_member's_sign": {"agree": 1, "disagree": 0, "too_close_to_tell": 1}, "on_each_pair's_order": {"agree": 1, "disagree": 0}, "mean_difference": 0.025, "mean_absolute_difference_as_percent_of_the_mean_size": 15.6, "mean_absolute_difference_in_changes_between_members_as_percent_of_their_mean_size": 4.5}, "PBEsol against r²SCAN": {"on_each_member's_sign": {"agree": 1, "disagree": 0, "too_close_to_tell": 1}, "on_each_pair's_order": {"agree": 1, "disagree": 0}, "mean_difference": -0.12, "mean_absolute_difference_as_percent_of_the_mean_size": 75.0, "mean_absolute_difference_in_changes_between_members_as_percent_of_their_mean_size": 9.1}}}, {"quantity": "shift from the substrate's own line, of a surface atom that the species has changed, in eV", "methods_and_checks": ["Plane-wave PAW DFT in VASP 6.6.1, as the difference of total energies with and without a core hole, corrected on a surface for the hole's periodic images. Each functional takes the same structure, which r²SCAN+rVV10 in our DFT code relaxed, mostly from a learned potential's proposal. Each element's binding energies are tied to one measured line, so the functionals' agreement on their size shows little, and it's their changes between members that test them. The runs have a frozen core, and on our test molecules r²SCAN's 2p shifts of Al, Si, P and S were on average 6 to 7% larger than all-electron PySCF's, by up to 0.6 eV, and some metals' were off by as large a share or more. A small shift whose initial- and final-state parts nearly cancel can be off by a larger one. A member with unlike atoms of an element gives the sort that its note names. Unless the quantity names an element, that atom can be of another element from one member to the next, as the one that binds comes first. Outside metals each face has its own zero, its vacuum level, so a change of binding energy between faces includes that of their potentials, and spectra wouldn't show it as it stands. Members can differ in their site and coverage, and their own records have the known errors."], "members": [{"member": "Si(100)-(2×1), with one Cl on each dimer atom", "note": "2p3/2 of surface Si bonded to 3 Si, and to C of the species; its sort is unchecked against measurements", "r²SCAN": 0.21, "HSE06": 0.2, "PBEsol": 0.17}, {"member": "Si₀.₅Ge₀.₅(100)-(2×1), with one Cl on each dimer atom", "note": "2p3/2 of surface Si bonded to Si and 2 Ge, and to C of the species; its sort is unchecked against measurements", "r²SCAN": 0.09, "HSE06": 0.08, "PBEsol": 0.07}], "agreement": {"margin": 0.1, "all methods": {"on_each_member's_sign": {"agree": 1, "disagree": 0, "too_close_to_tell": 1}, "on_each_pair's_order": {"agree": 0, "disagree": 0, "too_close_to_tell": 1}}, "HSE06 against r²SCAN": {"on_each_member's_sign": {"agree": 1, "disagree": 0, "too_close_to_tell": 1}, "on_each_pair's_order": {"agree": 1, "disagree": 0}, "mean_difference": -0.01, "mean_absolute_difference_as_percent_of_the_mean_size": 6.7, "mean_absolute_difference_in_changes_between_members_as_percent_of_their_mean_size": 0.0}, "PBEsol against r²SCAN": {"on_each_member's_sign": {"agree": 1, "disagree": 0, "too_close_to_tell": 1}, "on_each_pair's_order": {"agree": 0, "disagree": 0, "too_close_to_tell": 1}, "mean_difference": -0.03, "mean_absolute_difference_as_percent_of_the_mean_size": 20.0, "mean_absolute_difference_in_changes_between_members_as_percent_of_their_mean_size": 16.7}}}]}